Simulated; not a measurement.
{"formula": "Nb4WIr5", "space_group": "P4/mmm", "property": "electric field gradients and quadrupole couplings", "method": {"name": "r²SCAN", "program": "dft", "known_error": "These runs use's own PAW data, which differ from the ground state's."}, "notes": ["The gradients are for atoms at rest. Vzz is the tensor's principal value of largest size. A coupling is the size of eQVzz/h, for the isotope's tabulated quadrupole moment Q (Stone, IAEA, INDC(NDS)-0833, 2021). A site's number counts its element's sites in the structure's order.", "Spin–orbit coupling is left out, which can move the gradients at and beside W and Ir. In our tests it moved some heavy elements' by next to nothing, and Bi's in Bi₂Se₃ by over half.", "We haven't compared a gradient at W with measurement, so the known error doesn't cover it."], "caution": "Some of these results are doubtful; see the notes after them.", "structure": {"cell": {"a": 2.836, "c": 19.445}, "sites": [["Nb", "2g", 0, 0, 0.1998], ["Nb", "2g", 0, 0, 0.3998], ["W", "1a", 0, 0, 0], ["Ir", "1d", 0.5, 0.5, 0.5], ["Ir", "2h", 0.5, 0.5, 0.0957], ["Ir", "2h", 0.5, 0.5, 0.2997]], "relaxed_in": "r²SCAN", "starting_structure": "a calculated one from the Alexandria database"}, "values": {"sites": {"Nb1": {"Vzz_1e21_V_per_m2": -1.09, "asymmetry": 0.0, "isotope": "93Nb", "quadrupole_coupling_size_MHz": 8.45, "highest_NQR_line_MHz": 1.41}, "Nb2": {"Vzz_1e21_V_per_m2": -1.69, "asymmetry": 0.0, "isotope": "93Nb", "quadrupole_coupling_size_MHz": 13.0, "highest_NQR_line_MHz": 2.17}, "W": {"Vzz_1e21_V_per_m2": 7.44, "asymmetry": 0.0}, "Ir1": {"Vzz_1e21_V_per_m2": 10.8, "asymmetry": 0.0, "Vzz_axis": "along c", "isotope": "191Ir", "quadrupole_coupling_size_MHz": 213, "highest_NQR_line_MHz": 106}, "Ir2": {"Vzz_1e21_V_per_m2": -0.91, "asymmetry": 0.0, "Vzz_axis": "along c", "isotope": "191Ir", "quadrupole_coupling_size_MHz": 17.9, "highest_NQR_line_MHz": 8.93}, "Ir3": {"Vzz_1e21_V_per_m2": 6.31, "asymmetry": 0.0, "Vzz_axis": "along c", "isotope": "191Ir", "quadrupole_coupling_size_MHz": 125, "highest_NQR_line_MHz": 62.3}}}, "ground_state": {"method": "r²SCAN", "program": "dft", "energy_above_hull_meV_per_atom": 25, "magnetic_order": "none"}, "notes_on_the_results": {"notes": ["At Ir2, a coarser mesh of k-points changes the gradient by 21%.", "At Ir3, a coarser mesh of k-points changes the gradient by 7%.", "By Löwdin's projections in the DFT code, Ir1's d orbitals hold 7.92 electrons, and dxy + dx²−y² − (dxz + dyz)/2 − dz² is 0.00, with z along the axis of Vzz; Ir2's d orbitals hold 7.89 electrons, and dxy + dx²−y² − (dxz + dyz)/2 − dz² is 0.00, with z along the axis of Vzz; Ir3's d orbitals hold 7.90 electrons, and dxy + dx²−y² − (dxz + dyz)/2 − dz² is +0.02, with z along the axis of Vzz. These counts move charge from anions to cations, so they compare only between sites with like neighbours, and to about 0.03 electron. A positive imbalance makes Vzz more positive, but uneven p orbitals, which aren't counted, often outweigh it.", "The gradient at Ir1, Ir2 and Ir3 is less sure than the known error says.", "At Nb1, Nb2 and W, a coarser mesh of k-points may change the gradient by up to a quarter, or by 0.04 × 10²¹ V/m² where it is small."]}, "run_times": {"this_property": ["r²SCAN single point with electric field gradients (10 atoms, 2,400 k-points): 2.6 min on 4 vCPUs (Intel Xeon).", "r²SCAN single point with electric field gradients on a coarser k-mesh as a check (10 atoms, 1,296 k-points): 56 s on 4 vCPUs (Intel Xeon).", "r²SCAN single point (10 atoms, 576 k-points): 28 s on 4 vCPUs (AMD EPYC).", "Together these used 16 vCPU-minutes."]}}